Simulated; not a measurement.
{"material": "amorphous Si₀.₉Mg₀.₁O₁.₉ on 4H-SiC", "family": "amorphous insulators on GaN and silicon carbide", "design": {"channel": "4H-SiC", "host": "Si", "guest": "Mg", "share": 0.1, "nitrogen": 0}, "what": "one periodic stack of amorphous Si₀.₉Mg₀.₁O₁.₉ and 4H-SiC(0001), with two interfaces", "formula": "Mg4C120H24O84Si154", "method": "Quenched from the melt with the learned potential PET-MAD, and partly relaxed in r²SCAN with the channel's inner planes held. The barriers use this stack's line-up, HSE06 edges for the channel, and dielectric-dependent PBE0 edges for the vibrating glass. The channel is two mirrored halves, whose backs are capped with hydrogen and face each other across a gap.", "check_against_measurements": {"summary": "Barriers for holes were compared with 18 photoemission values from three groups, mostly of simple oxides on GaN. A change of insulator within one group's values was 0.63 eV off, against 1.03 eV for predicting no change, but among the metal oxides alone it was hardly better than predicting no change. Barriers for electrons failed the same check (1.6 eV off, no better than no change), and oxynitrides, the interface's own dipole and the other properties are unchecked.", "properties": {"barrier for holes": {"bar": "missed, with an error in a change of 0.63 eV, where 0.5 was allowed and predicting no change gives 1.03", "least_change_taken_as_resolved": "0.65 eV"}}, "failed": {"barrier for electrons": "an error in a change of 1.63 eV, against a bar of 0.50 and 1.60 for predicting no change"}}, "known_limit": "Against 12 measured cases on GaN and SiC, ten of this method's conduction edges were within about 0.8 eV, as often high as low. MgO's was about 3 eV too low, and that of an oxide of Al and Ti 1.5 eV too high. So a change in the barrier for electrons between insulators was no better than predicting none.", "caveats": ["By our own rule, a cell is partly crystallised if its cations' strongest Bragg peak is over half a perfect crystal's. Glassy ones have 0.15 to 0.4 of it, and some lie between.", "The hybrid's gaps of these glasses can miss those of real films by about 2 eV either way. Silica's is 9.9 eV against a measured 8.9 (Afanas'ev and Stesmans, 2000), and MgO's barriers on GaN are 2.3 eV for holes and 0.1 for electrons, against a measured 1.2 and 2.8 (Supardan and colleagues, 2019)."], "against_photoemission": "This very pair wasn't compared. In the check's SiO₂ on 4H-SiC, the insulator's conduction edge over the channel's valence edge is 0.13 eV above one group's measured value, and the barrier for holes is 0.88 eV above one group's measured value. This design may miss by another amount.", "quench_ps": 13.8, "partly_crystallised": false, "strongest_bragg_peak_of_the_cations": 0.238, "barriers_ev": {"electrons": 3.732, "holes": 2.001}, "r2scan_gap_at_one_k_point_ev": 0.104, "largest_force_left_ev_angstrom": 0.061, "structure_from_learned_potential": {"lattice_angstrom": [[9.228, 5.328, 0.0], [-9.228, 5.328, 0.0], [0.0, 0.0, 46.369]], "sites_fractional": [["Si", 0.9983, 0.4923, 0.5928], ["Si", 0.1634, 0.8273, 0.5917], ["Si", 0.0025, 0.002, 0.5909], ["Si", 0.1724, 0.3329, 0.5905], ["Si", 0.3335, 0.6677, 0.5914], ["Si", 0.3314, 0.1647, 0.5893], ["Si", 0.5047, 0.5116, 0.5933], ["Si", 0.6654, 0.8373, 0.5902], ["Si", 0.4976, 0.0056, 0.5924], ["Si", 0.6678, 0.3375, 0.5905], ["Si", 0.8361, 0.667, 0.5907], ["Si", 0.8366, 0.1671, 0.5911], ["C", 0.1627, 0.6616, 0.5782], ["C", 0.3305, 0.998, 0.5775], ["C", 0.1678, 0.1662, 0.5763], ["C", 0.3365, 0.5014, 0.5778], ["C", 0.499, 0.8389, 0.5778], ["C", 0.4988, 0.3372, 0.5789], ["C", 0.6694, 0.6701, 0.5776], ["C", 0.8349, 0.001, 0.5778], ["C", 0.6678, 0.1685, 0.5784], ["C", 0.8362, 0.4999, 0.5775], ["C", 0.001, 0.8347, 0.5778], ["C", 0.0037, 0.332, 0.5776], ["Si", 0.1653, 0.6652, 0.5372], ["Si", 0.3326, 0.999, 0.5367], ["Si", 0.1668, 0.1665, 0.5361], ["Si", 0.3342, 0.5002, 0.537], ["Si", 0.4996, 0.8348, 0.537], ["Si", 0.4995, 0.3347, 0.5371], ["Si", 0.6667, 0.6669, 0.5368], ["Si", 0.8336, 0.0002, 0.5368], ["Si", 0.6668, 0.1666, 0.5371], ["Si", 0.8344, 0.5, 0.5368], ["Si", 0.0002, 0.8336, 0.5368], ["Si", 0.0009, 0.3336, 0.5368], ["C", 0.1667, 0.5, 0.5232], ["C", 0.3333, 0.8333, 0.5232], ["C", 0.1667, 1.0, 0.5232], ["C", 0.3333, 0.3333, 0.5232], ["C", 0.5, 0.6667, 0.5232], ["C", 0.5, 0.1667, 0.5232], ["C", 0.6667, 0.5, 0.5232], ["C", 0.8333, 0.8333, 0.5232], ["C", 0.6667, 1.0, 0.5232], ["C", 0.8333, 0.3333, 0.5232], ["C", 0.0, 0.6667, 0.5232], ["C", 0.0, 0.1667, 0.5232], ["Si", 0.1667, 0.5, 0.4824], ["Si", 0.3333, 0.8333, 0.4824], ["Si", 0.1667, 1.0, 0.4824], ["Si", 0.3333, 0.3333, 0.4824], ["Si", 0.5, 0.6667, 0.4824], ["Si", 0.5, 0.1667, 0.4824], ["Si", 0.6667, 0.5, 0.4824], ["Si", 0.8333, 0.8333, 0.4824], ["Si", 0.6667, 1.0, 0.4824], ["Si", 0.8333, 0.3333, 0.4824], ["Si", 0.0, 0.6667, 0.4824], ["Si", 0.0, 0.1667, 0.4824], ["C", 0.1667, 0.6667, 0.4688], ["C", 0.3333, 0.0, 0.4688], ["C", 0.1667, 0.1667, 0.4688], ["C", 0.3333, 0.5, 0.4688], ["C", 0.5, 0.8333, 0.4688], ["C", 0.5, 0.3333, 0.4688], ["C", 0.6667, 0.6667, 0.4688], ["C", 0.8333, 0.0, 0.4688], ["C", 0.6667, 0.1667, 0.4688], ["C", 0.8333, 0.5, 0.4688], ["C", 0.0, 0.8333, 0.4688], ["C", 0.0, 0.3333, 0.4688], ["Si", 0.1667, 0.6667, 0.4281], ["Si", 0.3333, 0.0, 0.4281], ["Si", 0.1667, 0.1667, 0.4281], ["Si", 0.3333, 0.5, 0.4281], ["Si", 0.5, 0.8333, 0.4281], ["Si", 0.5, 0.3333, 0.4281], ["Si", 0.6667, 0.6667, 0.4281], ["Si", 0.8333, 0.0, 0.4281], ["Si", 0.6667, 0.1667, 0.4281], ["Si", 0.8333, 0.5, 0.4281], ["Si", 0.0, 0.8333, 0.4281], ["Si", 0.0, 0.3333, 0.4281], ["C", 1.0, 0.5, 0.4146], ["C", 0.1667, 0.8333, 0.4146], ["C", 0.0, 0.0, 0.4146], ["C", 0.1667, 0.3333, 0.4146], ["C", 0.3333, 0.6667, 0.4146], ["C", 0.3333, 0.1667, 0.4146], ["C", 0.5, 0.5, 0.4146], ["C", 0.6667, 0.8333, 0.4146], ["C", 0.5, 1.0, 0.4146], ["C", 0.6667, 0.3333, 0.4146], ["C", 0.8333, 0.6667, 0.4146], ["C", 0.8333, 0.1667, 0.4146], ["Si", 1.0, 0.5, 0.3738], ["Si", 0.1667, 0.8333, 0.3738], ["Si", 0.0, 0.0, 0.3738], ["Si", 0.1667, 0.3333, 0.3738], ["Si", 0.3333, 0.6667, 0.3738], ["Si", 0.3333, 0.1667, 0.3738], ["Si", 0.5, 0.5, 0.3738], ["Si", 0.6667, 0.8333, 0.3738], ["Si", 0.5, 1.0, 0.3738], ["Si", 0.6667, 0.3333, 0.3738], ["Si", 0.8333, 0.6667, 0.3738], ["Si", 0.8333, 0.1667, 0.3738], ["C", 0.1667, 0.6667, 0.3602], ["C", 0.3333, 0.0, 0.3602], ["C", 0.1667, 0.1667, 0.3602], ["C", 0.3333, 0.5, 0.3602], ["C", 0.5, 0.8333, 0.3602], ["C", 0.5, 0.3333, 0.3602], ["C", 0.6667, 0.6667, 0.3602], ["C", 0.8333, 0.0, 0.3602], ["C", 0.6667, 0.1667, 0.3602], ["C", 0.8333, 0.5, 0.3602], ["C", 0.0, 0.8333, 0.3602], ["C", 0.0, 0.3333, 0.3602], ["H", 0.1667, 0.6667, 0.3371], ["H", 0.3333, 0.0, 0.3371], ["H", 0.1667, 0.1667, 0.3371], ["H", 0.3333, 0.5, 0.3371], ["H", 0.5, 0.8333, 0.3371], ["H", 0.5, 0.3333, 0.3371], ["H", 0.6667, 0.6667, 0.3371], ["H", 0.8333, 0.0, 0.3371], ["H", 0.6667, 0.1667, 0.3371], ["H", 0.8333, 0.5, 0.3371], ["H", 0.0, 0.8333, 0.3371], ["H", 0.0, 0.3333, 0.3371], ["Si", 0.0074, 0.5041, 0.9997], ["Si", 0.1679, 0.8342, 0.0018], ["Si", 0.0035, 0.0106, 0.0007], ["Si", 0.1671, 0.339, 0.0006], ["Si", 0.3357, 0.6727, 0.0026], ["Si", 0.3251, 0.1678, 0.9988], ["Si", 0.501, 0.503, 0.0067], ["Si", 0.6663, 0.8418, 0.0001], ["Si", 0.4952, 0.0069, 0.0013], ["Si", 0.6754, 0.3363, 0.9974], ["Si", 0.8398, 0.6766, 0.9983], ["Si", 0.8295, 0.1653, 0.0001], ["C", 0.1679, 0.6686, 0.0154], ["C", 0.3299, 0.0057, 0.0144], ["C", 0.1684, 0.1748, 0.0145], ["C", 0.3352, 0.5033, 0.015], ["C", 0.5008, 0.8404, 0.014], ["C", 0.5021, 0.3341, 0.0104], ["C", 0.6685, 0.672, 0.012], ["C", 0.8337, 0.0021, 0.0141], ["C", 0.6663, 0.1704, 0.0138], ["C", 0.8375, 0.5062, 0.0113], ["C", 0.0018, 0.8399, 0.0134], ["C", 0.9977, 0.3332, 0.0134], ["Si", 0.1664, 0.6668, 0.0552], ["Si", 0.3323, 0.001, 0.0547], ["Si", 0.1667, 0.1677, 0.0547], ["Si", 0.3331, 0.5001, 0.0556], ["Si", 0.5003, 0.8353, 0.0547], ["Si", 0.5003, 0.3323, 0.0541], ["Si", 0.6676, 0.6683, 0.0546], ["Si", 0.8335, 0.0007, 0.0545], ["Si", 0.6671, 0.1677, 0.0543], ["Si", 0.8346, 0.5011, 0.0534], ["Si", 0.0003, 0.8343, 0.0542], ["Si", 0.9991, 0.3328, 0.0542], ["C", 0.1667, 0.5, 0.0678], ["C", 0.3333, 0.8333, 0.0678], ["C", 0.1667, 1.0, 0.0678], ["C", 0.3333, 0.3333, 0.0678], ["C", 0.5, 0.6667, 0.0678], ["C", 0.5, 0.1667, 0.0678], ["C", 0.6667, 0.5, 0.0678], ["C", 0.8333, 0.8333, 0.0678], ["C", 0.6667, 1.0, 0.0678], ["C", 0.8333, 0.3333, 0.0678], ["C", 0.0, 0.6667, 0.0678], ["C", 0.0, 0.1667, 0.0678], ["Si", 0.1667, 0.5, 0.1086], ["Si", 0.3333, 0.8333, 0.1086], ["Si", 0.1667, 1.0, 0.1086], ["Si", 0.3333, 0.3333, 0.1086], ["Si", 0.5, 0.6667, 0.1086], ["Si", 0.5, 0.1667, 0.1086], ["Si", 0.6667, 0.5, 0.1086], ["Si", 0.8333, 0.8333, 0.1086], ["Si", 0.6667, 1.0, 0.1086], ["Si", 0.8333, 0.3333, 0.1086], ["Si", 0.0, 0.6667, 0.1086], ["Si", 0.0, 0.1667, 0.1086], ["C", 0.1667, 0.6667, 0.1222], ["C", 0.3333, 0.0, 0.1222], ["C", 0.1667, 0.1667, 0.1222], ["C", 0.3333, 0.5, 0.1222], ["C", 0.5, 0.8333, 0.1222], ["C", 0.5, 0.3333, 0.1222], ["C", 0.6667, 0.6667, 0.1222], ["C", 0.8333, 0.0, 0.1222], ["C", 0.6667, 0.1667, 0.1222], ["C", 0.8333, 0.5, 0.1222], ["C", 0.0, 0.8333, 0.1222], ["C", 0.0, 0.3333, 0.1222], ["Si", 0.1667, 0.6667, 0.1629], ["Si", 0.3333, 0.0, 0.1629], ["Si", 0.1667, 0.1667, 0.1629], ["Si", 0.3333, 0.5, 0.1629], ["Si", 0.5, 0.8333, 0.1629], ["Si", 0.5, 0.3333, 0.1629], ["Si", 0.6667, 0.6667, 0.1629], ["Si", 0.8333, 0.0, 0.1629], ["Si", 0.6667, 0.1667, 0.1629], ["Si", 0.8333, 0.5, 0.1629], ["Si", 0.0, 0.8333, 0.1629], ["Si", 0.0, 0.3333, 0.1629], ["C", 1.0, 0.5, 0.1764], ["C", 0.1667, 0.8333, 0.1764], ["C", 0.0, 0.0, 0.1764], ["C", 0.1667, 0.3333, 0.1764], ["C", 0.3333, 0.6667, 0.1764], ["C", 0.3333, 0.1667, 0.1764], ["C", 0.5, 0.5, 0.1764], ["C", 0.6667, 0.8333, 0.1764], ["C", 0.5, 1.0, 0.1764], ["C", 0.6667, 0.3333, 0.1764], ["C", 0.8333, 0.6667, 0.1764], ["C", 0.8333, 0.1667, 0.1764], ["Si", 1.0, 0.5, 0.2172], ["Si", 0.1667, 0.8333, 0.2172], ["Si", 0.0, 0.0, 0.2172], ["Si", 0.1667, 0.3333, 0.2172], ["Si", 0.3333, 0.6667, 0.2172], ["Si", 0.3333, 0.1667, 0.2172], ["Si", 0.5, 0.5, 0.2172], ["Si", 0.6667, 0.8333, 0.2172], ["Si", 0.5, 1.0, 0.2172], ["Si", 0.6667, 0.3333, 0.2172], ["Si", 0.8333, 0.6667, 0.2172], ["Si", 0.8333, 0.1667, 0.2172], ["C", 0.1667, 0.6667, 0.2308], ["C", 0.3333, 0.0, 0.2308], ["C", 0.1667, 0.1667, 0.2308], ["C", 0.3333, 0.5, 0.2308], ["C", 0.5, 0.8333, 0.2308], ["C", 0.5, 0.3333, 0.2308], ["C", 0.6667, 0.6667, 0.2308], ["C", 0.8333, 0.0, 0.2308], ["C", 0.6667, 0.1667, 0.2308], ["C", 0.8333, 0.5, 0.2308], ["C", 0.0, 0.8333, 0.2308], ["C", 0.0, 0.3333, 0.2308], ["H", 0.1667, 0.6667, 0.2539], ["H", 0.3333, 0.0, 0.2539], ["H", 0.1667, 0.1667, 0.2539], ["H", 0.3333, 0.5, 0.2539], ["H", 0.5, 0.8333, 0.2539], ["H", 0.5, 0.3333, 0.2539], ["H", 0.6667, 0.6667, 0.2539], ["H", 0.8333, 0.0, 0.2539], ["H", 0.6667, 0.1667, 0.2539], ["H", 0.8333, 0.5, 0.2539], ["H", 0.0, 0.8333, 0.2539], ["H", 0.0, 0.3333, 0.2539], ["O", 0.781, 0.6166, 0.8008], ["O", 0.844, 0.6606, 0.6252], ["Si", 0.4967, 0.4897, 0.7478], ["O", 0.4198, 0.5423, 0.8759], ["O", 0.9822, 0.4566, 0.6283], ["Si", 0.7077, 0.9243, 0.7487], ["Si", 0.0584, 0.981, 0.7933], ["O", 0.6173, 0.7078, 0.8195], ["O", 0.262, 0.0566, 0.7321], ["O", 0.3663, 0.6994, 0.7221], ["Si", 0.152, 0.1038, 0.9425], ["O", 0.009, 0.2977, 0.6728], ["O", 0.8428, 0.0061, 0.9219], ["O", 0.1878, 0.8191, 0.8489], ["Si", 0.1102, 0.3698, 0.7014], ["Si", 0.124, 0.1507, 0.8803], ["Mg", 0.6193, 0.6301, 0.8618], ["Si", 0.3994, 0.0864, 0.6496], ["O", 0.8062, 0.1424, 0.9652], ["O", 0.0258, 0.0251, 0.6261], ["O", 0.1836, 0.3124, 0.6259], ["O", 0.6919, 0.5017, 0.8673], ["O", 0.3348, 0.5, 0.8222], ["O", 0.1688, 0.302, 0.863], ["O", 0.493, 0.7076, 0.6728], ["O", 0.1708, 0.6064, 0.7639], ["Si", 0.1562, 0.8275, 0.933], ["O", 0.5791, 0.062, 0.8074], ["Si", 0.8194, 0.9051, 0.8936], ["O", 0.0785, 0.2473, 0.7266], ["O", 0.6376, 0.4737, 0.7563], ["O", 0.5498, 0.5954, 0.7198], ["Si", 0.5126, 0.7143, 0.7083], ["O", 0.0711, 0.874, 0.7706], ["Si", 0.2141, 0.9167, 0.7497], ["O", 0.7377, 0.7392, 0.6666], ["O", 0.6963, 0.5084, 0.9287], ["O", 0.4844, 0.0349, 0.6274], ["O", 0.6573, 0.8398, 0.6252], ["O", 0.5986, 0.989, 0.9238], ["O", 0.6565, 0.8692, 0.7162], ["Si", 0.7237, 0.4636, 0.7834], ["O", 0.3287, 0.6548, 0.9681], ["Si", 0.7852, 0.4242, 0.8687], ["Si", 0.671, 0.3433, 0.9277], ["Si", 0.4692, 0.9225, 0.7875], ["O", 0.3569, 0.3426, 0.7439], ["O", 0.4162, 0.7712, 0.8061], ["O", 0.9557, 0.0256, 0.8747], ["O", 0.9974, 0.7645, 0.6726], ["Si", 0.6687, 0.3469, 0.6596], ["O", 0.6113, 0.3264, 0.8037], ["O", 0.6934, 0.3275, 0.9629], ["O", 0.8483, 0.1724, 0.6262], ["Si", 0.7291, 0.0012, 0.944], ["O", 0.3213, 0.8854, 0.9197], ["O", 0.0759, 0.5661, 0.8144], ["O", 0.2709, 0.4421, 0.6902], ["Si", 0.5981, 0.7051, 0.6473], ["O", 0.1553, 0.1987, 0.9152], ["O", 0.1281, 0.9586, 0.9274], ["O", 0.0226, 0.3354, 0.7788], ["O", 0.3408, 0.6649, 0.6251], ["Si", 0.1968, 0.6455, 0.7291], ["Si", 0.2797, 0.4721, 0.8553], ["Mg", 0.3838, 0.6852, 0.8947], ["Si", 0.1084, 0.6374, 0.8459], ["O", 0.4718, 0.5858, 0.7732], ["O", 0.4297, 0.1052, 0.8431], ["O", 0.4764, 0.0165, 0.967], ["O", 0.5676, 0.9174, 0.7625], ["O", 0.8503, 0.7047, 0.9639], ["O", 0.3123, 0.1499, 0.6267], ["O", 0.7175, 0.276, 0.8487], ["Si", 0.4731, 0.0251, 0.9321], ["O", 0.6639, 0.3513, 0.6249], ["O", 0.07, 0.1223, 0.7782], ["O", 0.7797, 0.356, 0.9023], ["O", 0.6606, 0.8174, 0.8805], ["O", 0.8435, 0.7762, 0.9073], ["O", 0.2873, 0.9609, 0.67], ["Si", 0.254, 0.9999, 0.8447], ["O", 0.1842, 0.1579, 0.6746], ["O", 0.1754, 0.8217, 0.9675], ["O", 0.1682, 0.7796, 0.7281], ["O", 0.5256, 0.5496, 0.6288], ["Si", 0.0058, 0.2029, 0.7589], ["O", 0.2252, 0.5556, 0.9189], ["Si", 0.4519, 0.64, 0.8037], ["O", 0.7728, 0.2851, 0.6681], ["Si", 0.8372, 0.6691, 0.6601], ["O", 0.5048, 0.2267, 0.6691], ["O", 0.0094, 0.6808, 0.9239], ["O", 0.6662, 0.858, 0.9652], ["Si", 0.5845, 0.195, 0.8254], ["O", 0.9067, 0.892, 0.8119], ["O", 0.5161, 0.1888, 0.9226], ["Si", 0.1622, 0.1639, 0.642], ["Si", 0.7628, 0.7574, 0.7981], ["O", 0.2149, 0.0705, 0.8722], ["O", 0.0194, 0.046, 0.9663], ["O", 0.9572, 0.546, 0.8635], ["Si", 0.9074, 0.3072, 0.6487], ["O", 0.838, 0.0877, 0.752], ["O", 0.1828, 0.3693, 0.9658], ["O", 0.1575, 0.8158, 0.6263], ["O", 0.185, 0.0319, 0.8171], ["Mg", 0.2599, 0.2114, 0.7136], ["Si", 0.1901, 0.5174, 0.9511], ["Si", 0.0333, 0.4925, 0.7823], ["O", 0.7405, 0.5059, 0.6732], ["Mg", 0.2827, 0.579, 0.6612], ["O", 0.8695, 0.4594, 0.7755], ["Si", 0.8475, 0.6641, 0.9293], ["Si", 0.1572, 0.796, 0.6618], ["O", 0.1877, 0.6777, 0.6742], ["O", 0.3341, 0.9297, 0.7747], ["O", 0.2984, 0.1676, 0.9638], ["O", 0.0411, 0.5068, 0.9653], ["O", 0.2244, 0.5944, 0.8612], ["O", 0.745, 0.8147, 0.767], ["O", 0.0756, 0.4874, 0.7164]]}, "structure_after_r2scan": {"lattice_angstrom": [[9.228, 5.328, 0.0], [-9.228, 5.328, 0.0], [0.0, 0.0, 46.369]], "sites_fractional": [["Si", 0.9971, 0.4889, 0.5926], ["Si", 0.1625, 0.8249, 0.5914], ["Si", 0.001, 0.9989, 0.5904], ["Si", 0.1714, 0.3294, 0.5904], ["Si", 0.3325, 0.6641, 0.5915], ["Si", 0.3306, 0.1618, 0.5891], ["Si", 0.5039, 0.5077, 0.5927], ["Si", 0.6637, 0.8333, 0.5903], ["Si", 0.4967, 0.0026, 0.5919], ["Si", 0.6668, 0.3346, 0.5903], ["Si", 0.8353, 0.6645, 0.5905], ["Si", 0.8347, 0.164, 0.5905], ["C", 0.1623, 0.6593, 0.5782], ["C", 0.3296, 0.9955, 0.5773], ["C", 0.1672, 0.1635, 0.5761], ["C", 0.3352, 0.4982, 0.5776], ["C", 0.4981, 0.836, 0.5778], ["C", 0.498, 0.3341, 0.5788], ["C", 0.6689, 0.6677, 0.5774], ["C", 0.833, 0.9976, 0.5776], ["C", 0.6667, 0.1663, 0.5781], ["C", 0.8351, 0.4975, 0.5775], ["C", 0.0001, 0.832, 0.5776], ["C", 0.003, 0.3292, 0.5774], ["Si", 0.1652, 0.6646, 0.5374], ["Si", 0.3324, 0.9986, 0.5367], ["Si", 0.1668, 0.1662, 0.5361], ["Si", 0.3338, 0.4995, 0.5371], ["Si", 0.4994, 0.8343, 0.5371], ["Si", 0.4993, 0.3341, 0.5371], ["Si", 0.6668, 0.6666, 0.5369], ["Si", 0.8332, 0.9994, 0.5368], ["Si", 0.6666, 0.1662, 0.5371], ["Si", 0.8344, 0.4997, 0.5369], ["Si", 1.0, 0.8331, 0.5369], ["Si", 0.001, 0.3332, 0.5369], ["C", 0.1667, 0.5, 0.5232], ["C", 0.3333, 0.8333, 0.5232], ["C", 0.1667, 1.0, 0.5232], ["C", 0.3333, 0.3333, 0.5232], ["C", 0.5, 0.6667, 0.5232], ["C", 0.5, 0.1667, 0.5232], ["C", 0.6667, 0.5, 0.5232], ["C", 0.8333, 0.8333, 0.5232], ["C", 0.6667, 1.0, 0.5232], ["C", 0.8333, 0.3333, 0.5232], ["C", 0.0, 0.6667, 0.5232], ["C", 0.0, 0.1667, 0.5232], ["Si", 0.1667, 0.5, 0.4824], ["Si", 0.3333, 0.8333, 0.4824], ["Si", 0.1667, 1.0, 0.4824], ["Si", 0.3333, 0.3333, 0.4824], ["Si", 0.5, 0.6667, 0.4824], ["Si", 0.5, 0.1667, 0.4824], ["Si", 0.6667, 0.5, 0.4824], ["Si", 0.8333, 0.8333, 0.4824], ["Si", 0.6667, 1.0, 0.4824], ["Si", 0.8333, 0.3333, 0.4824], ["Si", 0.0, 0.6667, 0.4824], ["Si", 0.0, 0.1667, 0.4824], ["C", 0.1667, 0.6667, 0.4688], ["C", 0.3333, 0.0, 0.4688], ["C", 0.1667, 0.1667, 0.4688], ["C", 0.3333, 0.5, 0.4688], ["C", 0.5, 0.8333, 0.4688], ["C", 0.5, 0.3333, 0.4688], ["C", 0.6667, 0.6667, 0.4688], ["C", 0.8333, 0.0, 0.4688], ["C", 0.6667, 0.1667, 0.4688], ["C", 0.8333, 0.5, 0.4688], ["C", 0.0, 0.8333, 0.4688], ["C", 0.0, 0.3333, 0.4688], ["Si", 0.1667, 0.6667, 0.4281], ["Si", 0.3333, 0.0, 0.4281], ["Si", 0.1667, 0.1667, 0.4281], ["Si", 0.3333, 0.5, 0.4281], ["Si", 0.5, 0.8333, 0.4281], ["Si", 0.5, 0.3333, 0.4281], ["Si", 0.6667, 0.6667, 0.4281], ["Si", 0.8333, 0.0, 0.4281], ["Si", 0.6667, 0.1667, 0.4281], ["Si", 0.8333, 0.5, 0.4281], ["Si", 0.0, 0.8333, 0.4281], ["Si", 0.0, 0.3333, 0.4281], ["C", 1.0, 0.5, 0.4146], ["C", 0.1667, 0.8333, 0.4146], ["C", 0.0, 0.0, 0.4146], ["C", 0.1667, 0.3333, 0.4146], ["C", 0.3333, 0.6667, 0.4146], ["C", 0.3333, 0.1667, 0.4146], ["C", 0.5, 0.5, 0.4146], ["C", 0.6667, 0.8333, 0.4146], ["C", 0.5, 1.0, 0.4146], ["C", 0.6667, 0.3333, 0.4146], ["C", 0.8333, 0.6667, 0.4146], ["C", 0.8333, 0.1667, 0.4146], ["Si", 1.0, 0.5, 0.3738], ["Si", 0.1667, 0.8333, 0.3738], ["Si", 0.0, 0.0, 0.3738], ["Si", 0.1667, 0.3333, 0.3738], ["Si", 0.3333, 0.6667, 0.3738], ["Si", 0.3333, 0.1667, 0.3738], ["Si", 0.5, 0.5, 0.3738], ["Si", 0.6667, 0.8333, 0.3738], ["Si", 0.5, 1.0, 0.3738], ["Si", 0.6667, 0.3333, 0.3738], ["Si", 0.8333, 0.6667, 0.3738], ["Si", 0.8333, 0.1667, 0.3738], ["C", 0.1667, 0.6667, 0.3602], ["C", 0.3333, 0.0, 0.3602], ["C", 0.1667, 0.1667, 0.3602], ["C", 0.3333, 0.5, 0.3602], ["C", 0.5, 0.8333, 0.3602], ["C", 0.5, 0.3333, 0.3602], ["C", 0.6667, 0.6667, 0.3602], ["C", 0.8333, 0.0, 0.3602], ["C", 0.6667, 0.1667, 0.3602], ["C", 0.8333, 0.5, 0.3602], ["C", 0.0, 0.8333, 0.3602], ["C", 0.0, 0.3333, 0.3602], ["H", 0.1667, 0.6667, 0.3371], ["H", 0.3333, 0.0, 0.3371], ["H", 0.1667, 0.1667, 0.3371], ["H", 0.3333, 0.5, 0.3371], ["H", 0.5, 0.8333, 0.3371], ["H", 0.5, 0.3333, 0.3371], ["H", 0.6667, 0.6667, 0.3371], ["H", 0.8333, 0.0, 0.3371], ["H", 0.6667, 0.1667, 0.3371], ["H", 0.8333, 0.5, 0.3371], ["H", 0.0, 0.8333, 0.3371], ["H", 0.0, 0.3333, 0.3371], ["Si", 0.0075, 0.5012, 0.9989], ["Si", 0.1668, 0.8308, 0.0015], ["Si", 0.0018, 0.0069, 0.0005], ["Si", 0.1669, 0.3362, 0.0002], ["Si", 0.3349, 0.67, 0.0022], ["Si", 0.3236, 0.1638, 0.9983], ["Si", 0.4993, 0.5006, 0.0058], ["Si", 0.665, 0.8383, 1.0], ["Si", 0.4943, 0.0032, 0.001], ["Si", 0.6735, 0.3326, 0.9973], ["Si", 0.8383, 0.6724, 0.9978], ["Si", 0.8285, 0.1621, 0.9995], ["C", 0.167, 0.666, 0.0152], ["C", 0.3291, 0.0024, 0.0141], ["C", 0.1674, 0.1717, 0.0143], ["C", 0.3338, 0.501, 0.015], ["C", 0.4998, 0.8375, 0.014], ["C", 0.5006, 0.331, 0.0103], ["C", 0.6683, 0.6696, 0.012], ["C", 0.8328, 0.9996, 0.0139], ["C", 0.6657, 0.1674, 0.0135], ["C", 0.8369, 0.5031, 0.011], ["C", 0.0006, 0.8367, 0.013], ["C", 0.9969, 0.3304, 0.0129], ["Si", 0.1663, 0.6664, 0.0549], ["Si", 0.332, 0.0005, 0.0544], ["Si", 0.1666, 0.1673, 0.0544], ["Si", 0.333, 0.4997, 0.0554], ["Si", 0.5, 0.8347, 0.0545], ["Si", 0.4999, 0.332, 0.0539], ["Si", 0.6674, 0.6677, 0.0544], ["Si", 0.8333, 0.0003, 0.0543], ["Si", 0.667, 0.1671, 0.054], ["Si", 0.8348, 0.5006, 0.0531], ["Si", 0.0001, 0.8338, 0.0539], ["Si", 0.9988, 0.3321, 0.0538], ["C", 0.1667, 0.5, 0.0678], ["C", 0.3333, 0.8333, 0.0678], ["C", 0.1667, 1.0, 0.0678], ["C", 0.3333, 0.3333, 0.0678], ["C", 0.5, 0.6667, 0.0678], ["C", 0.5, 0.1667, 0.0678], ["C", 0.6667, 0.5, 0.0678], ["C", 0.8333, 0.8333, 0.0678], ["C", 0.6667, 1.0, 0.0678], ["C", 0.8333, 0.3333, 0.0678], ["C", 0.0, 0.6667, 0.0678], ["C", 0.0, 0.1667, 0.0678], ["Si", 0.1667, 0.5, 0.1086], ["Si", 0.3333, 0.8333, 0.1086], ["Si", 0.1667, 1.0, 0.1086], ["Si", 0.3333, 0.3333, 0.1086], ["Si", 0.5, 0.6667, 0.1086], ["Si", 0.5, 0.1667, 0.1086], ["Si", 0.6667, 0.5, 0.1086], ["Si", 0.8333, 0.8333, 0.1086], ["Si", 0.6667, 1.0, 0.1086], ["Si", 0.8333, 0.3333, 0.1086], ["Si", 0.0, 0.6667, 0.1086], ["Si", 0.0, 0.1667, 0.1086], ["C", 0.1667, 0.6667, 0.1222], ["C", 0.3333, 0.0, 0.1222], ["C", 0.1667, 0.1667, 0.1222], ["C", 0.3333, 0.5, 0.1222], ["C", 0.5, 0.8333, 0.1222], ["C", 0.5, 0.3333, 0.1222], ["C", 0.6667, 0.6667, 0.1222], ["C", 0.8333, 0.0, 0.1222], ["C", 0.6667, 0.1667, 0.1222], ["C", 0.8333, 0.5, 0.1222], ["C", 0.0, 0.8333, 0.1222], ["C", 0.0, 0.3333, 0.1222], ["Si", 0.1667, 0.6667, 0.1629], ["Si", 0.3333, 0.0, 0.1629], ["Si", 0.1667, 0.1667, 0.1629], ["Si", 0.3333, 0.5, 0.1629], ["Si", 0.5, 0.8333, 0.1629], ["Si", 0.5, 0.3333, 0.1629], ["Si", 0.6667, 0.6667, 0.1629], ["Si", 0.8333, 0.0, 0.1629], ["Si", 0.6667, 0.1667, 0.1629], ["Si", 0.8333, 0.5, 0.1629], ["Si", 0.0, 0.8333, 0.1629], ["Si", 0.0, 0.3333, 0.1629], ["C", 1.0, 0.5, 0.1764], ["C", 0.1667, 0.8333, 0.1764], ["C", 0.0, 0.0, 0.1764], ["C", 0.1667, 0.3333, 0.1764], ["C", 0.3333, 0.6667, 0.1764], ["C", 0.3333, 0.1667, 0.1764], ["C", 0.5, 0.5, 0.1764], ["C", 0.6667, 0.8333, 0.1764], ["C", 0.5, 1.0, 0.1764], ["C", 0.6667, 0.3333, 0.1764], ["C", 0.8333, 0.6667, 0.1764], ["C", 0.8333, 0.1667, 0.1764], ["Si", 1.0, 0.5, 0.2172], ["Si", 0.1667, 0.8333, 0.2172], ["Si", 0.0, 0.0, 0.2172], ["Si", 0.1667, 0.3333, 0.2172], ["Si", 0.3333, 0.6667, 0.2172], ["Si", 0.3333, 0.1667, 0.2172], ["Si", 0.5, 0.5, 0.2172], ["Si", 0.6667, 0.8333, 0.2172], ["Si", 0.5, 1.0, 0.2172], ["Si", 0.6667, 0.3333, 0.2172], ["Si", 0.8333, 0.6667, 0.2172], ["Si", 0.8333, 0.1667, 0.2172], ["C", 0.1667, 0.6667, 0.2308], ["C", 0.3333, 0.0, 0.2308], ["C", 0.1667, 0.1667, 0.2308], ["C", 0.3333, 0.5, 0.2308], ["C", 0.5, 0.8333, 0.2308], ["C", 0.5, 0.3333, 0.2308], ["C", 0.6667, 0.6667, 0.2308], ["C", 0.8333, 0.0, 0.2308], ["C", 0.6667, 0.1667, 0.2308], ["C", 0.8333, 0.5, 0.2308], ["C", 0.0, 0.8333, 0.2308], ["C", 0.0, 0.3333, 0.2308], ["H", 0.1667, 0.6667, 0.2539], ["H", 0.3333, 0.0, 0.2539], ["H", 0.1667, 0.1667, 0.2539], ["H", 0.3333, 0.5, 0.2539], ["H", 0.5, 0.8333, 0.2539], ["H", 0.5, 0.3333, 0.2539], ["H", 0.6667, 0.6667, 0.2539], ["H", 0.8333, 0.0, 0.2539], ["H", 0.6667, 0.1667, 0.2539], ["H", 0.8333, 0.5, 0.2539], ["H", 0.0, 0.8333, 0.2539], ["H", 0.0, 0.3333, 0.2539], ["O", 0.768, 0.5809, 0.7991], ["O", 0.8437, 0.6578, 0.6251], ["Si", 0.4866, 0.4528, 0.7474], ["O", 0.4128, 0.5074, 0.8749], ["O", 0.9798, 0.449, 0.6281], ["Si", 0.6972, 0.8933, 0.7491], ["Si", 0.0483, 0.9488, 0.7936], ["O", 0.6086, 0.6724, 0.8199], ["O", 0.2573, 0.0241, 0.7333], ["O", 0.3586, 0.6676, 0.7232], ["Si", 0.1463, 0.0927, 0.9423], ["O", 0.0045, 0.2819, 0.6719], ["O", 0.8335, 0.9879, 0.9214], ["O", 0.1768, 0.7884, 0.8483], ["Si", 0.1052, 0.3474, 0.7008], ["Si", 0.1111, 0.1235, 0.8797], ["Mg", 0.6137, 0.5992, 0.862], ["Si", 0.398, 0.0801, 0.6494], ["O", 0.8057, 0.1363, 0.9645], ["O", 0.0234, 0.0206, 0.6255], ["O", 0.1833, 0.3065, 0.6258], ["O", 0.6872, 0.4723, 0.8663], ["O", 0.3248, 0.4647, 0.8214], ["O", 0.1567, 0.2719, 0.8615], ["O", 0.4853, 0.6851, 0.6732], ["O", 0.162, 0.5676, 0.765], ["Si", 0.1534, 0.8192, 0.9329], ["O", 0.572, 0.0256, 0.8096], ["Si", 0.8062, 0.8841, 0.8936], ["O", 0.07, 0.2216, 0.7258], ["O", 0.6223, 0.4276, 0.7555], ["O", 0.5385, 0.558, 0.7191], ["Si", 0.5023, 0.6798, 0.7087], ["O", 0.063, 0.8411, 0.7714], ["Si", 0.2087, 0.8852, 0.7516], ["O", 0.7357, 0.7329, 0.6664], ["O", 0.6961, 0.4971, 0.9267], ["O", 0.4829, 0.0309, 0.6268], ["O", 0.6526, 0.8306, 0.6253], ["O", 0.5973, 0.9847, 0.9233], ["O", 0.6462, 0.8333, 0.7169], ["Si", 0.712, 0.4254, 0.783], ["O", 0.3296, 0.6519, 0.9677], ["Si", 0.7793, 0.3944, 0.8691], ["Si", 0.6684, 0.3318, 0.9276], ["Si", 0.4633, 0.8909, 0.7887], ["O", 0.3417, 0.3097, 0.7432], ["O", 0.4105, 0.7359, 0.8055], ["O", 0.9408, 0.0021, 0.8739], ["O", 0.9974, 0.761, 0.6722], ["Si", 0.6675, 0.341, 0.6595], ["O", 0.604, 0.289, 0.8038], ["O", 0.6912, 0.3218, 0.9628], ["O", 0.8443, 0.1665, 0.6255], ["Si", 0.7258, 0.9934, 0.9438], ["O", 0.3181, 0.8817, 0.9196], ["O", 0.0623, 0.5298, 0.8149], ["O", 0.2649, 0.4248, 0.689], ["Si", 0.594, 0.6953, 0.6473], ["O", 0.1463, 0.181, 0.914], ["O", 0.1182, 0.9455, 0.9274], ["O", 0.0096, 0.2982, 0.779], ["O", 0.3402, 0.6575, 0.625], ["Si", 0.1907, 0.6144, 0.7309], ["Si", 0.2714, 0.4417, 0.8546], ["Mg", 0.3999, 0.6642, 0.8932], ["Si", 0.1008, 0.6065, 0.846], ["O", 0.4674, 0.5511, 0.7731], ["O", 0.4183, 0.0733, 0.8435], ["O", 0.475, 0.0098, 0.9668], ["O", 0.5599, 0.8939, 0.7625], ["O", 0.8459, 0.6933, 0.9631], ["O", 0.3098, 0.1438, 0.6266], ["O", 0.7089, 0.2432, 0.8499], ["Si", 0.4702, 0.0179, 0.932], ["O", 0.6624, 0.3457, 0.6248], ["O", 0.0574, 0.085, 0.7767], ["O", 0.7759, 0.3337, 0.9032], ["O", 0.6425, 0.7886, 0.8817], ["O", 0.8381, 0.7589, 0.906], ["O", 0.2874, 0.9536, 0.6698], ["Si", 0.2423, 0.9696, 0.8448], ["O", 0.1766, 0.142, 0.6744], ["O", 0.172, 0.8146, 0.9673], ["O", 0.1644, 0.7495, 0.73], ["O", 0.5255, 0.5424, 0.6282], ["Si", 0.9957, 0.1704, 0.7581], ["O", 0.2348, 0.5502, 0.9184], ["Si", 0.4447, 0.6044, 0.8035], ["O", 0.7709, 0.2781, 0.6678], ["Si", 0.8368, 0.6649, 0.6599], ["O", 0.5029, 0.2212, 0.6688], ["O", 0.0089, 0.6709, 0.9232], ["O", 0.6618, 0.8513, 0.9651], ["Si", 0.576, 0.1607, 0.8266], ["O", 0.8974, 0.8565, 0.8121], ["O", 0.5113, 0.1811, 0.9225], ["Si", 0.1589, 0.1566, 0.6419], ["Si", 0.7531, 0.7235, 0.7982], ["O", 0.1995, 0.0399, 0.872], ["O", 0.0146, 0.0389, 0.966], ["O", 0.9514, 0.5144, 0.864], ["Si", 0.9049, 0.299, 0.6484], ["O", 0.8292, 0.0562, 0.7503], ["O", 0.185, 0.3651, 0.9652], ["O", 0.157, 0.8138, 0.626], ["O", 0.1761, 0.0054, 0.8172], ["Mg", 0.2435, 0.1716, 0.714], ["Si", 0.1937, 0.5136, 0.9506], ["Si", 0.0213, 0.4554, 0.783], ["O", 0.7413, 0.5009, 0.6726], ["Mg", 0.2754, 0.5653, 0.6608], ["O", 0.8595, 0.4247, 0.7749], ["Si", 0.8466, 0.6524, 0.9288], ["Si", 0.1561, 0.7892, 0.6613], ["O", 0.182, 0.6666, 0.6727], ["O", 0.3269, 0.8993, 0.7768], ["O", 0.2937, 0.158, 0.9632], ["O", 0.0437, 0.5028, 0.9645], ["O", 0.221, 0.5669, 0.8602], ["O", 0.7339, 0.7848, 0.7677], ["O", 0.0696, 0.4645, 0.7157]]}, "definitions": "The barrier for holes is the channel's valence edge less the insulator's, and that for electrons is the insulator's conduction edge less the channel's. By our own rule, the glass's valence edge passes over one filled level for every 20 anions, which in oxides usually puts it 0.2 to 0.7 eV under the highest, and with nitrogen can put it further. Its conduction edge passes over up to as many empty levels that are spread over fewer than ten atoms.", "run_times": ["r²SCAN and HSE06 on the channel's crystal (8 atoms): 8 s on 16 vCPUs (Intel Xeon).", "melt, quench and vibrations of the glass with PET-MAD, 6 runs (116 atoms): 1,085 to 1,237 s each on 4 vCPUs (Intel Xeon).", "r²SCAN relaxation of the glass in the DFT code, 6 runs (116 atoms): 180 to 485 s each on 16 vCPUs (AMD EPYC, Intel Xeon).", "levels of the glass in the DFT code, once with HSE06 and twice with dielectric-dependent PBE0, 6 runs (116 atoms): 208 to 313 s each on 16 vCPUs (AMD EPYC).", "melt and quench of the insulator on the channel with PET-MAD, 10 runs (290 atoms): 781 to 7,022 s each on 16 vCPUs (AMD EPYC, Intel Xeon).", "r²SCAN relaxation of the stack in the DFT code, 10 runs (386 atoms): 155 to 644 s each on 16 vCPUs (AMD EPYC, Intel Xeon)."]}